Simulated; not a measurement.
{"formula": "KLuW2O8", "space_group": "C2/c", "property": "relaxed structure and ground state", "method": {"name": "PBEsol", "program": "dft", "in_general": "The crystal is relaxed with density functional theory in a plane-wave PAW code, using PBEsol, a GGA functional, with spin. DFT starts from a learned potential's guess (PET-MAD or PET-OMat) where that lies near the starting structure, and from the starting structure too where the guess goes far. A few collinear magnetic orders are tried wherever a moment survives, and the relaxation keeps the starting symmetry unless such an order lowers it. All this is at 0 K, for perfectly ordered crystals, without zero-point energy, spin–orbit coupling, a Hubbard U or long-range dispersion forces."}, "structure": {"cell": {"a": 10.63, "b": 10.245, "c": 7.441, "beta": 130.91}, "sites": [["K", "4e", 0, 0.2035, 0.25], ["Lu", "4e", 0, 0.7727, 0.25], ["W", "8f", 0.1982, 0.5002, 0.2342], ["O", "8f", 0.0207, 0.3898, 0.9668], ["O", "8f", 0.1263, 0.0875, 0.6885], ["O", "8f", 0.1923, 0.4259, 0.4478], ["O", "8f", 0.218, 0.1576, 0.1189]], "relaxed_in": "PBEsol", "starting_structure": "a measured one from the Crystallography Open Database", "before_relaxation": {"space_group": "C2/c", "cell": {"a": 10.591, "b": 10.245, "c": 7.5, "beta": 130.73}, "sites": [["K", "4e", 0, 0.201, 0.25], ["Lu", "4e", 0, 0.7718, 0.25], ["W", "8f", 0.1971, 0.4999, 0.2356], ["O", "8f", 0.0233, 0.3894, 0.9686], ["O", "8f", 0.1266, 0.083, 0.6891], ["O", "8f", 0.1901, 0.4232, 0.4421], ["O", "8f", 0.2212, 0.1588, 0.1218]]}}, "values": {"volume_Å3_per_atom": 12.76, "density_g_per_cm3": 7.7, "formation_energy_eV_per_atom": -2.597, "band_gap_eV": 3.47, "least_direct_gap_eV": 3.5, "magnetic_order": "none"}, "measured": ["Measured at an unlisted temperature: a = 10.591 Å, b = 10.245 Å, c = 7.500 Å and β = 130.73° (Wang et al., Crystal Growth & Design, 2005; COD 4505086). The relaxed volume is 0.7% smaller. In the measured cell, the relaxed fractional coordinates put every atom within 0.05 Å of its measured place."], "notes_on_the_results": {"notes": ["Relaxed KLuW₂O₈: space group C2/c, 24 atoms in the primitive cell, 12.76 Å³ per atom, 7.70 g/cm³", "Neighbours: K has 12 O at 2.76 to 3.42 Å [2 more O at 3.82 Å]. Lu has 8 O (6 at 2.21 to 2.25 and 2 at 2.74 Å). W has 6 O at 1.79 to 2.22 Å [WO₆ octahedron, uneven bonds, angles 73 to 105°]. O1 has 2 W at 1.97 and 2.09 Å, 1 Lu at 2.23 Å and 1 K at 2.96 Å. O2 has 1 W at 1.79 Å, 1 Lu at 2.21 Å and 2 K at 2.85 and 3.42 Å. O3 has 2 W at 1.80 and 2.22 Å (135° apart) and 2 K at 2.76 and 2.81 Å. O4 has 1 W at 1.82 Å, 2 Lu at 2.25 and 2.74 Å and 1 K at 3.08 Å. The shortest W–W distance is 3.27 Å, Lu–W 3.55 Å, K–W 3.64 Å and K–Lu 3.73 Å.", "Formation energy: −2.597 eV per atom, from bcc K (space group Im-3m), hcp Lu (space group P6_3/mmc), bcc W (space group Im-3m) and O₂ molecules.", "Magnetism: no moments survive from a start with parallel spins.", "Band gap (PBEsol): 3.47 eV, indirect, from a point near k = (0.26, 0.43, −0.19) to a point near k = (0, 0.44, 0). At their nearest, the two edges' k-points lie 0.17 Å⁻¹ apart. The least direct gap is 3.50 eV, at a point near k = (0, 0.44, 0). Here k is in the reciprocal axes of the conventional cell."]}, "run_times": {"this_calculation": ["PBEsol single point, 2 runs (24 atoms): 11 s (3×3×3 k-mesh, spin-polarised) and 17 s (5×5×5 k-mesh) on 4 vCPUs (AMD EPYC).", "PBEsol relaxation (24 atoms, 3×3×3 k-mesh, 7 steps): 13 s on 4 vCPUs (AMD EPYC).", "PBEsol single point with band energies (24 atoms, 3×3×3 k-mesh, bands at 77 k-points): 7 s on 16 vCPUs (AMD EPYC).", "PBEsol single point with band energies, 2 runs (24 atoms, 3×3×3 k-mesh): 9 s (bands at 24 k-points) and 14 s (bands at 40 k-points) on 4 vCPUs (AMD EPYC).", "Together these used 6.1 vCPU-minutes."]}}